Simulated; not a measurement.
{"formula": "TlEuW2O8", "space_group": "C2/c", "property": "Bader charges", "method": {"name": "r²SCAN, with Bader's analysis of the density", "program": "our DFT code", "known_error": "In our tests on over 100 crystals, our DFT code's and VASP's mean charges of an element differed by 0.01 e in the median, and by about 0.3 e at most, in perchlorates, where our DFT code's match a calculation with all the electrons."}, "notes": ["Sites are numbered by element in the order of the structure's list, and are given only where an element's atoms differ by 0.05 e or more.", "A Bader charge is not an oxidation state: in a salt it's usually smaller, and in an alloy it also counts how the atoms share the space.", "Our own script averages the atoms' charges, and gives any maximum of the density on a bond between two like atoms of a non-metal or metalloid to those atoms.", "The values leave out spin–orbit coupling.", "The remaining notes are on the crystal's structure and ground state.", "r²SCAN puts Eu's filled 4f levels too high, which narrows the gap of a compound of divalent Eu or closes it, and its volume can be 5% too small. It also binds trivalent Eu too weakly, by about 0.6 eV for each Eu atom beyond its usual error, in our test against measurement.", "Beside the open 4f shell of trivalent Ce, Eu or Yb, the gap in r²SCAN usually opens at the 4f levels, and was 4 to 8 times too narrow in our tests on five oxides.", "r²SCAN can choose the wrong magnetic order, or give one to a crystal that really has none."], "caution": "The crystal's structure or ground state is in some doubt; see the notes after the results.", "structure": {"cell": {"a": 10.745, "b": 10.61, "c": 7.593, "beta": 130.56}, "sites": [["Tl", "4e", 0, 0.2062, 0.25], ["Eu", "4e", 0, 0.7721, 0.25], ["W", "8f", 0.1948, 0.4992, 0.7329], ["O", "8f", 0.0253, 0.3941, 0.9744], ["O", "8f", 0.1299, 0.0785, 0.6916], ["O", "8f", 0.1888, 0.4288, 0.4401], ["O", "8f", 0.2299, 0.1564, 0.1331]], "relaxed_in": "r²SCAN", "starting_structure": "a calculated one from the Materials Project"}, "values": {"mean_charges_e": {"Tl": 0.86, "Eu": 2.22, "W": 3.07, "O": -1.15}, "charges_of_unlike_sites_e": {"O1": -1.23, "O2": -1.1, "O3": -1.11, "O4": -1.16}, "mean_basin_volumes_Å3": {"Tl": 25.8, "Eu": 14.7, "W": 9.2, "O": 13.2}}, "ground_state": {"method": "r²SCAN", "program": "our DFT code", "energy_above_hull_meV_per_atom": 0, "magnetic_order": "ferromagnetic", "kind_of_order_is_decided_in_this_method": false}, "notes_on_the_results": {"notes": ["The remaining notes are on the crystal's structure and ground state.", "Its Eu has a moment of about 6 μB, which marks it as trivalent, or nearly so. The real trivalent ion has no moment in its ground state, since its orbital moment, which is left out here, cancels its spin. r²SCAN also puts its one empty majority-spin 4f level at or just above the Fermi level, which closes any real gap or makes it far too narrow.", "The magnetic order is undecided, since the lowest states are too close to rank with confidence."]}, "run_times": {"this_property": ["Our DFT code, r²SCAN single point with Bader charges (24 atoms, 5×5×5 k-mesh, spin-polarised): 87 s on 16 vCPUs (Intel Xeon)."]}}